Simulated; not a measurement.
{"formula": "FeP4", "space_group": "C222_1", "property": "Raman spectrum", "method": {"name": "harmonic modes at Γ, from force constants, Born charges and Raman tensors by perturbation theory in r²SCAN, with Placzek's formula for a powder's areas at 532 nm and 300 K, off resonance", "program": "The DFT code, with our own scripts for the modes, their symmetries and their areas", "known_error": "In our tests on 40 insulators, half of 110 measured Raman lines were met within 1.4%, and nine in ten within 7%; the line of largest area was the one that is measured strongest in 8 of 10 crystals (whose spectra we took from memory), and no efficiency was set against a measured one."}, "notes": ["Strongest means of largest area. Widths aren't calculated, and a narrow line may stand taller.", "Only a few kinds of bond are examined in naming a mode's motion, so it may also stretch others.", "Polar modes are given at their transverse frequencies, with only the Raman area that is scattered within about 15 cm⁻¹ of those. Their longitudinal and oblique waves scatter at other frequencies, and are left out of the lines, the total and the shares.", "Stability away from Γ wasn't calculated.", "The remaining notes are on the crystal's structure and ground state.", "A real form can lie above another if it is made at high pressure or temperature. DFT can also misrank two forms, as r²SCAN puts rutile above anatase, and hcp Co above bcc.", "r²SCAN puts the magnetic metals Cr, Fe and Co too low in energy beside many of their compounds, so one that has been made can seem unstable, most of all where that element is among its competing phases.", "The gap in r²SCAN is typically 20 to 30% too narrow, by our tests."], "caution": "Some of these results are doubtful; see the notes after them.", "values": {"lines_allowed_by_symmetry": 27, "strongest_line_cm-1": 288, "strongest_line_percent_of_area": 20, "strongest_line_efficiency_1e-9_per_cm_per_sr": 3800, "total_efficiency_1e-9_per_cm_per_sr": 19000, "lines": [{"frequency_cm-1": 176, "symmetry": "B1", "area_percent_of_strongest": 1, "kinetic_energy_and_motion": "P 69%, Fe 31%"}, {"frequency_cm-1": 190, "symmetry": "A", "area_percent_of_strongest": 12, "kinetic_energy_and_motion": "P 77%, Fe 23%"}, {"frequency_cm-1": 239, "symmetry": "B2", "area_percent_of_strongest": 44, "kinetic_energy_and_motion": "P 99%"}, {"frequency_cm-1": 258, "symmetry": "B1", "area_percent_of_strongest": 12, "kinetic_energy_and_motion": "P 86%"}, {"frequency_cm-1": 282, "symmetry": "B3", "area_percent_of_strongest": 4, "kinetic_energy_and_motion": "Fe 74%, P 26%; stretches Fe–P"}, {"frequency_cm-1": 287, "symmetry": "B3", "area_percent_of_strongest": "<1", "kinetic_energy_and_motion": "P 86%"}, {"frequency_cm-1": 287, "symmetry": "B1", "area_percent_of_strongest": 8, "kinetic_energy_and_motion": "P 84%, Fe 16%"}, {"frequency_cm-1": 288, "symmetry": "A", "area_percent_of_strongest": 100, "kinetic_energy_and_motion": "P 55%, Fe 45%"}, {"frequency_cm-1": 296, "symmetry": "B3", "area_percent_of_strongest": 3, "kinetic_energy_and_motion": "P 94%"}, {"frequency_cm-1": 300, "symmetry": "B1", "area_percent_of_strongest": 10, "kinetic_energy_and_motion": "P 72%, Fe 28%"}, {"frequency_cm-1": 326, "symmetry": "B1", "area_percent_of_strongest": 9, "kinetic_energy_and_motion": "P 76%, Fe 24%"}, {"frequency_cm-1": 328, "symmetry": "B3", "area_percent_of_strongest": 12, "kinetic_energy_and_motion": "P 90%; stretches Fe–P"}, {"frequency_cm-1": 349, "symmetry": "A", "area_percent_of_strongest": 1, "kinetic_energy_and_motion": "P 87%; stretches Fe–P"}, {"frequency_cm-1": 362, "symmetry": "B3", "area_percent_of_strongest": "<1", "kinetic_energy_and_motion": "Fe 57%, P 43%; stretches Fe–P"}, {"frequency_cm-1": 364, "symmetry": "B2", "area_percent_of_strongest": 2, "kinetic_energy_and_motion": "P 66%, Fe 34%"}, {"frequency_cm-1": 375, "symmetry": "B1", "area_percent_of_strongest": 3, "kinetic_energy_and_motion": "P 63%, Fe 37%; stretches Fe–P"}, {"frequency_cm-1": 383, "symmetry": "B2", "area_percent_of_strongest": 3, "kinetic_energy_and_motion": "P 79%, Fe 21%; stretches P–P and Fe–P"}, {"frequency_cm-1": 405, "symmetry": "A", "area_percent_of_strongest": 75, "kinetic_energy_and_motion": "P 94%; stretches P–P"}, {"frequency_cm-1": 405, "symmetry": "B1", "area_percent_of_strongest": 11, "kinetic_energy_and_motion": "P 81%, Fe 19%; stretches Fe–P"}, {"frequency_cm-1": 410, "symmetry": "B2", "area_percent_of_strongest": 6, "kinetic_energy_and_motion": "P 89%; stretches Fe–P"}, {"frequency_cm-1": 414, "symmetry": "B3", "area_percent_of_strongest": 9, "kinetic_energy_and_motion": "P 96%; stretches P–P"}, {"frequency_cm-1": 446, "symmetry": "B3", "area_percent_of_strongest": 24, "kinetic_energy_and_motion": "P 95%; stretches P–P"}, {"frequency_cm-1": 455, "symmetry": "A", "area_percent_of_strongest": 56, "kinetic_energy_and_motion": "P 100%; stretches P–P"}, {"frequency_cm-1": 476, "symmetry": "A", "area_percent_of_strongest": 20, "kinetic_energy_and_motion": "P 90%; stretches P–P"}, {"frequency_cm-1": 484, "symmetry": "B2", "area_percent_of_strongest": 12, "kinetic_energy_and_motion": "P 100%; stretches P–P"}, {"frequency_cm-1": 513, "symmetry": "A", "area_percent_of_strongest": 43, "kinetic_energy_and_motion": "P 97%; stretches P–P"}, {"frequency_cm-1": 523, "symmetry": "B2", "area_percent_of_strongest": 17, "kinetic_energy_and_motion": "P 99%; stretches P–P"}], "optical_modes_by_where_symmetry_allows_them": {"Raman": "7A", "Raman and infrared": "7B1 + 6B2 + 7B3"}, "mean_electronic_permittivity": 17.25}, "structure": {"cell": {"a": 4.989, "b": 10.205, "c": 5.53}, "sites": [["Fe", "4b", 0, 0.1736, 0.25], ["P", "8c", 0.1802, 0.1823, 0.6339], ["P", "8c", 0.2116, 0.4812, 0.6976]], "relaxed_in": "r²SCAN", "starting_structure": "a measured one from the Crystallography Open Database"}, "ground_state": {"method": "r²SCAN", "program": "dft", "energy_above_hull_meV_per_atom": 27, "magnetic_order": "none"}, "notes_on_the_results": {"notes": ["The line at 405 cm⁻¹ is 75% as strong as the strongest, so the calculation's error could make them change places.", "In the vibration at 288 cm⁻¹, with the largest move of an atom taken as 0.1 Å, the first-order changes of length include −0.05 to +0.07 Å for Fe–P (2.16 to 2.31 Å long, and changing most at 2.31) and −0.08 to +0.01 Å for P–P (2.19 to 2.32 Å long, and changing most at 2.32).", "For the three strongest lines, the sites with at least 15% of the kinetic energy are: P1 (52%) and Fe (45%) in the A line at 288 cm⁻¹; P2 (70%) and P1 (24%) in the A line at 405 cm⁻¹; P1 (93%) in the A line at 455 cm⁻¹. An element's sites are numbered in the structure's order.", "With a least direct gap of only 1.35 eV in r²SCAN, the Raman strengths are rough, and in our test a gap of 1.2 eV gave ZnO the wrong strongest line. They grow fast as a gap narrows, so any error in the gap shows in them, and a laser of 2.33 eV that is near the real gap, or above it, gives other strengths, by resonance.", "The remaining notes are on the crystal's structure and ground state.", "The crystal lies 27 meV per atom above another structure of this formula, a measured one (COD 1539808) in space group C2/c."]}, "run_times": {"this_property": ["r²SCAN DFPT Γ-point phonons, permittivity and Born charges with their ground state (10 atoms, 160 k-points, further k-points of its own for the field's response): 45 s on 16 vCPUs (AMD EPYC).", "r²SCAN DFPT Raman tensors and χ⁽²⁾ with their ground state (10 atoms, 100 k-points, 294-point k-mesh for the density and further k-points of its own for the field's response): 84 s on 16 vCPUs (AMD EPYC).", "Together these used 34 vCPU-minutes."]}}